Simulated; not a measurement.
{"formula": "BAs", "space_group": "F-43m", "property": "the electronic and static permittivities, Born charges and optical vibrations at Γ", "method": {"name": "the dielectric response, starting from the crystal as relaxed in HSEsol", "program": "our DFT code", "run_in": "HSEsol", "as_run": ["Our DFT code calculated the response to a field and the vibrations at Γ by perturbation theory in HSEsol, for the relaxed crystal."], "by_quantity": ["birefringence: HSEsol, of the electrons alone, at long wavelengths; in size", "refractive index: HSEsol, of the electrons alone, at long wavelengths"], "in_general": "Perturbation theory gives the electronic permittivity and, except in most magnets, the Born charges. Where it can't take the ground state's functional, another stands in. Harmonic vibrations give the ions' part. Against measurements, r²SCAN's electronic permittivity was typically 5% off (HSE06's 2%), at worst 31% high or 66% low, and the top frequency 3%. Across 120 crystals, r²SCAN's static permittivity was typically 4% off below 20, and 21% above. Our DFT code gives the electrons' response and force constants. A repeat uses VASP. Our own scripts take slopes where runs give only forces or Berry phases, impose symmetry and sum rules, find the modes, and apply Gonze and Lee's formulas."}, "notes": ["Our DFT code calculated the response to a field and the vibrations at Γ by perturbation theory in HSEsol, for the relaxed crystal."], "structure": {"cell": {"a": 4.747}, "sites": [["B", "4a", 0, 0, 0], ["As", "4c", 0.25, 0.25, 0.25]], "relaxed_in": "HSEsol", "starting_structure": "a measured one from the Crystallography Open Database"}, "values": {"electronic_permittivity": 8.9, "static_permittivity": 9.0, "refractive_index": 2.984, "birefringence": 0, "lowest_optical_vibration_at_Γ_in_cm⁻¹": 726, "highest_vibration_at_Γ_without_the_longitudinal_shift_in_cm⁻¹": 726, "highest_vibration_at_Γ_with_the_longitudinal_shift_in_cm⁻¹": 729}, "notes_on_the_results": {"notes": ["Electronic permittivity ε∞, with the ions held: 8.90. Well below the gap and above the vibrations, the mean gives a refractive index of 2.984.", "Born charges in e, as means over directions: B −0.47, As +0.47.", "Static permittivity, with the ions free and the cell held: 8.98. The ions' part comes from the vibration at 726 cm⁻¹, whose kinetic energy is 87% B and 13% As.", "Optical vibrations at Γ, without the longitudinal shift, in cm⁻¹: 726* (×3). Those marked * are infrared-active. With the field that a long polar wave brings, the highest frequency in any direction is 729 cm⁻¹."]}, "run_times": {"this_calculation": ["Our DFT code, HSEsol DFPT Γ-point phonons with their ground state (2 atoms, 7×7×7 k-mesh): 28 s on 16 vCPUs (Intel Xeon).", "Our DFT code, HSEsol single point (2 atoms, 5×5×5 k-mesh): 5 s on 16 vCPUs (Intel Xeon).", "Our DFT code, HSEsol DFPT permittivity and Born charges with their ground state (2 atoms, 5×5×5 k-mesh, 6×6×6 k-mesh for the field's response in a reduced basis, 4×4×4 k-mesh for the exact exchange in that response): 14 s on 16 vCPUs (Intel Xeon).", "Together these used 13 vCPU-minutes."]}}